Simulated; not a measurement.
{"formula": "LuIrZn4", "space_group": "F-43m", "property": "orbital make-up of the electronic states", "method": {"name": "r²SCAN, with Löwdin's projections of the states", "program": "our DFT code", "known_error": "In our tests on 61 crystals, our DFT code and VASP agreed within 0.05 eV on a centre and 1 point on a share nine times in ten, but another choice of orbitals often changes a share by 10 to 60% of itself, and typically moves a centre by 0.1 eV, or by 0.3 for an early metal's d and 0.7 for a metal's p."}, "notes": ["Our DFT code projects the states on free atoms' orbitals, made orthogonal by Löwdin's method, and our own script averages over energy, so counts and shares are approximate.", "A shell's centre is the mean energy of the middle 80% of its filled states, over all its element's atoms, and its marks are the means around their 10% and 90% points. Its count includes its share of the bonds, so a formally empty shell has one too.", "In our tests against measurement (in arXiv:1505.05245 and arXiv:2007.11150), r²SCAN put the d states of Zn and Cd 1.6 to 3.2 eV too high.", "Energies are from the valence-band top, and states are counted down to −12 eV, or −17 for Lu 5d and Zn 3d. A shell may have gaps between its marks, so its centre is a mean and needn't be a level. Weight in a distant band can pull a mark far out, and the centre too.", "The shares of the highest filled and the lowest empty state are means over any states that are degenerate with them. Those within 0.3 eV can differ, since a flatter band nearby can outweigh that state.", "The d shell of Lu is wide enough to take in part of the neighbours' states, so its weight in the filled states can be too high.", "r²SCAN puts Lu's filled 4f levels too high, so their centre is too shallow.", "These states are calculated without spin–orbit coupling, which would split Ir 5d and Lu 4f.", "The remaining notes are on the crystal's structure and ground state.", "In an intermetallic compound, boride, carbide or silicide of a transition metal, the gap in r²SCAN can be too wide as well as too narrow."], "caution": "Some of these results are doubtful; see the notes after them.", "values": {"filled_shells": {"Lu 5d": {"electrons_per_atom": 3.0, "centre_eV": -3.29, "lower_mark_eV": -7.9, "upper_mark_eV": -1.2}, "Lu 4f": {"electrons_per_atom": 14.0, "centre_eV": -4.89, "lower_mark_eV": -4.9, "upper_mark_eV": -4.8}, "Ir 5d": {"electrons_per_atom": 8.3, "centre_eV": -2.65, "lower_mark_eV": -4.5, "upper_mark_eV": -1.5}, "Zn 3d": {"electrons_per_atom": 9.9, "centre_eV": -8.06, "lower_mark_eV": -8.8, "upper_mark_eV": -7.4}}, "shares_within_0.3_eV_of_the_valence_band_top_percent": {"Lu 5d": 28, "Ir 5d": 15, "Zn 3d": 2, "the rest": 56}, "shares_within_0.3_eV_of_the_conduction_band_bottom_percent": {"Ir 5d": 23, "Lu 5d": 17, "Zn 3d": 2, "the rest": 58}, "shares_of_the_highest_filled_state_percent": {"Lu 5d": 32, "Ir 5d": 11, "Zn 3d": 1, "the rest": 55}, "shares_of_the_lowest_empty_state_percent": {"Ir 5d": 45, "Zn 3d": 1, "the rest": 53}}, "structure": {"cell": {"a": 7.078}, "sites": [["Lu", "4a", 0, 0, 0], ["Ir", "4c", 0.25, 0.25, 0.25], ["Zn", "16e", 0.6241, 0.6241, 0.6241]], "relaxed_in": "r²SCAN", "starting_structure": "a calculated one from the Alexandria database"}, "ground_state": {"method": "r²SCAN", "program": "our DFT code", "energy_above_hull_meV_per_atom": 0, "magnetic_order": "none"}, "notes_on_the_results": {"notes": ["The rest of the states lies in shells that aren't named, such as most elements' outer s, or in no orbital, as between the atoms. At the valence-band top and conduction-band bottom it is so large that the named shells are a poor description. Most metals' empty p shells aren't projected on, so their neighbours' counts and shares take in part of that weight."]}, "run_times": {"this_property": ["Our DFT code, r²SCAN single point with density of states (6 atoms, 6×6×6 k-mesh, 14×14×14 k-mesh for the density of states): 31 s on 4 vCPUs (Intel Xeon)."]}}